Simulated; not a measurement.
{"formula": "CoMn2Fe3(PO4)6", "space_group": "P1", "property": "refractive index and optical absorption", "method": {"name": "r²SCAN+U by independent particles, moved to HSE06's gap, without excitons, local fields, phonons or spin–orbit coupling", "program": "dft", "known_error": "We have no test on magnets, and in our tests on 54 other crystals with direct gaps over 1.2 eV, it missed the refractive index measured below the gap by 3% on average."}, "notes": ["The onsets share the error of HSE06's gap. In our tests on 44 magnetic insulators of 3d metals, HSE06 missed the measured gap, mostly an edge of absorption, by 0.7 eV on average, and was usually too wide.", "Coordinates of k are in the reciprocal axes of the conventional cell.", "The remaining notes are on the crystal's structure and ground state.", "In our tests on oxides, the gap in r²SCAN with a U missed measured ones by 0.5 eV on average, and was about as often too wide as too narrow.", "r²SCAN+U can choose the wrong magnetic order, or give one to a crystal that really has none.", "With a U, an order of the d orbitals can distort a crystal far more than it really does."], "caution": "Some of these results are doubtful; see the notes after them.", "structure": {"cell": {"a": 8.203, "b": 8.235, "c": 8.558, "alpha": 93.29, "beta": 117.72, "gamma": 117.09}, "sites": [["Co", "1a", 0, 0, 0], ["Mn", "1a", 0.6972, 0.6376, 0.3393], ["Mn", "1a", 0.7005, 0.1385, 0.8406], ["Fe", "1a", 0.399, 0.2781, 0.6806], ["Fe", "1a", 0.4002, 0.7805, 0.181], ["Fe", "1a", 0.9968, 0.497, 0.5004], ["P", "1a", 0.1747, 0.3849, 0.8757], ["P", "1a", 0.2201, 0.8945, 0.8044], ["P", "1a", 0.4878, 0.1981, 0.375], ["P", "1a", 0.4951, 0.6854, 0.5906], ["P", "1a", 0.9034, 0.5933, 0.0907], ["P", "1a", 0.9109, 0.0777, 0.3054], ["O", "1a", 0.0294, 0.7432, 0.6083], ["O", "1a", 0.0537, 0.4568, 0.7346], ["O", "1a", 0.1211, 0.9768, 0.8706], ["O", "1a", 0.1235, 0.0973, 0.4462], ["O", "1a", 0.1297, 0.6335, 0.1638], ["O", "1a", 0.2661, 0.2996, 0.8046], ["O", "1a", 0.2694, 0.6451, 0.5209], ["O", "1a", 0.2758, 0.1803, 0.2355], ["O", "1a", 0.3373, 0.8211, 0.9455], ["O", "1a", 0.3682, 0.5375, 0.0709], ["O", "1a", 0.4026, 0.0521, 0.7825], ["O", "1a", 0.5032, 0.0362, 0.3053], ["O", "1a", 0.5239, 0.5301, 0.6608], ["O", "1a", 0.5352, 0.2033, 0.5724], ["O", "1a", 0.5384, 0.6945, 0.4304], ["O", "1a", 0.6655, 0.889, 0.7487], ["O", "1a", 0.6713, 0.4029, 0.4005], ["O", "1a", 0.7271, 0.8747, 0.2809], ["O", "1a", 0.7341, 0.389, 0.9317], ["O", "1a", 0.8571, 0.5818, 0.2492], ["O", "1a", 0.8652, 0.0688, 0.1074], ["O", "1a", 0.8732, 0.7468, 0.0186], ["O", "1a", 0.8979, 0.2427, 0.3718], ["O", "1a", 0.9971, 0.2299, 0.9037]], "relaxed_in": "r²SCAN+U (U = 2.3 eV on Co, 1.7 eV on Mn and 2.5 eV on Fe)", "starting_structure": "a calculated one from the Materials Project"}, "values": {"refractive_index_at_long_wavelengths": 1.93, "electronic_permittivity": 3.74, "refractive_index_at_589_nm": 2.13, "refractive_index_at_589_nm_by_polarisation": {"at 46° from c": 1.88, "at 51° from b": 2.19, "at 30° from a": 2.29}, "birefringence_at_long_wavelengths": 0.227, "birefringence_at_589_nm": 0.411, "abbe_number": null, "onset_of_direct_absorption_at_1_per_μm_eV": 2.36, "onset_above_band_gap_eV": 0.1, "onset_of_direct_absorption_at_10_per_μm_eV": 2.59, "direct_absorption_at_589_nm_per_μm": 0, "efficiency_of_an_ideal_solar_cell_0.5_μm_thick_by_direct_absorption_percent": 14.8}, "ground_state": {"method": "r²SCAN+U", "program": "dft", "energy_above_hull_meV_per_atom": 60, "magnetic_order": "ferrimagnetic", "kind_of_order_is_decided_in_this_method": false}, "notes_on_the_results": {"notes": ["Every transition is moved up by 1.34 eV, which makes the least direct gap 2.30 eV, as in HSE06. The band gap in HSE06 is 2.26 eV, and without a phonon or the flip of a spin nothing is absorbed between the two.", "The transition across r²SCAN+U's least direct gap, at the zone-boundary point k = (0.5, 0, 0), is forbidden or nearly so: its Kane energy 2|p|²/m is under 0.01 eV. No transition at that point up to 3.0 eV higher has a mean Kane energy of 1 eV.", "Some polarisation reaches 1 per μm at 2.34 eV, and at 2.56 eV all of them do, a spread of 0.22 eV. The first polarisation lies at 11° from a and the last at 40° from c, 89° apart.", "Up to 9 eV, the mean ε₂, smoothed by 0.1 eV, has peaks of 2.3 at 2.7 eV, 2.3 at 5.6 eV and 1.3 at 7.7 eV.", "The mean index rises by 0.3609 from 656 to 486 nm, for an Abbe number of 3.1, which doesn't count, since the crystal absorbs at or near those wavelengths.", "Sunlight (AM1.5G) offers 9.7 mA/cm² above the band gap of 2.26 eV, of which a film 500 nm thick on a mirror, with no reflection at its front, absorbs 8.2. With only the radiative loss of a perfect absorber with that gap, a film's efficiency would be 14.8%. That is as uncertain as the absorption near the edge.", "The shift exceeds the gap that it corrects, so the strength of the absorption near the edge is uncertain. Where that absorption is strong, the index is uncertain too, even at long wavelengths. In a magnet one shift for all transitions is crude, and those within an ion's own shell, which colour many such crystals, are missing.", "The remaining notes are on the crystal's structure and ground state.", "The crystal's relaxation began in space group R3 with 36 atoms in the primitive cell, and didn't keep that symmetry."]}, "run_times": {"this_property": ["HSE06 single point with band energies (36 atoms, 3×3×3 k-mesh, bands at 9 k-points, spin-polarised): 2.7 min on 32 vCPUs (AMD EPYC).", "r²SCAN+U single point with independent-particle optics (36 atoms, 120 k-points, 60-point k-mesh for the optics, 262 bands, k·p interpolation between the k-points, spin-polarised): 6.0 min on 16 vCPUs (AMD EPYC).", "r²SCAN+U single point with independent-particle optics (36 atoms, 120 k-points, 1 k-point for the optics, 75 empty bands, spin-polarised): 7.0 min on 16 vCPUs (AMD EPYC).", "Together these used 4.9 vCPU-hours."]}}